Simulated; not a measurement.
{"formula": "Pd2PtGe", "space_group": "Fmmm", "property": "plasma frequency and Fermi velocity", "method": {"name": "r²SCAN", "program": "The DFT code and BoltzTraP2 26.3.1", "known_error": "In our tests on 28 metals, its plasma frequencies missed the measured ones by 13% in the median and were mostly too high, most of all in the magnets Fe and FeSn, at 1.7 and 2.6 times the measured."}, "notes": ["BoltzTraP2 interpolated the bands from 5373 irreducible k-points. The sums over the Fermi surface are at 300 K, without spin–orbit coupling. The plasma frequency is Drude's, unscreened. All electrons are taken to have one mean free path λ, which isn't calculated. Correlations that make electrons heavier are left out."], "values": {"plasma_frequency_eV": 2.31, "rms_fermi_velocity_1e5_m_per_s": 4.62, "resistivity_times_mean_free_path_1e-16_ohm_m2": 46.1, "lowest_plasma_frequency_eV": 2.14, "highest_plasma_frequency_eV": 2.49, "resistivity_times_mean_free_path_along_best_axis_1e-16_ohm_m2": 38.9, "resistivity_times_mean_free_path_along_worst_axis_1e-16_ohm_m2": 57.2}, "structure": {"cell": {"a": 7.765, "b": 7.771, "c": 7.976}, "sites": [["Pd", "8f", 0.25, 0.25, 0.25], ["Pd", "8g", 0.189, 0, 0], ["Pt", "8h", 0, 0.3074, 0], ["Ge", "8i", 0, 0, 0.2528]], "relaxed_in": "r²SCAN", "starting_structure": "a calculated one, made by putting other elements into a structure from the Materials Project or the Crystallography Open Database and relaxing it with the learned potential PET-OMat"}, "ground_state": {"method": "r²SCAN", "program": "dft", "energy_above_hull_meV_per_atom": 16, "magnetic_order": "none"}, "notes_on_the_results": {"notes": ["The plasma frequency is 2.49 eV along a, 2.28 along b and 2.14 along c, with a root mean square of 2.31. On their own k-mesh, these sums have 0.14 states per eV and atom at the Fermi level.", "The resistivity times λ is 38.9 × 10⁻¹⁶ Ω m² along a, 45.8 along b and 57.2 along c, with a harmonic mean of 46.1."]}, "run_times": {"this_property": ["r²SCAN single point with band energies (8 atoms, 7×7×7 k-mesh, bands at 110 k-points): 21 s on 4 vCPUs (AMD EPYC).", "r²SCAN single point with band energies, 12 runs (8 atoms, 7×7×7 k-mesh): from 11 s (bands at 280 k-points) to 22 s (bands at 1,343 k-points) on 16 vCPUs (AMD EPYC), summing to 3.3 min.", "BoltzTraP2, band interpolation and Boltzmann transport, 4 runs (8 atoms, 4 bands): from 4 s (280 irreducible k-points) to 31 s (1,963 irreducible k-points) on 4 vCPUs (AMD EPYC), summing to 47 s.", "BoltzTraP2, band interpolation and Boltzmann transport (8 atoms, 4 bands, 5,373 irreducible k-points): 4.8 min on 32 vCPUs (AMD EPYC).", "Together these used 3.5 vCPU-hours."]}}